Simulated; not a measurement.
{"formula": "LaGdO3", "space_group": "Pnma", "property": "dielectric response", "method": {"name": "r²SCAN finite displacements for the vibrations and the Born charges, by forces and Berry phases, and HSE06 perturbation theory for the electronic permittivity, at 0 K, in its magnetic order", "program": "dft", "known_error": "In our tests of this method on magnetic insulators in which HSE06 gave a value, most of them with a U, the electronic permittivity was typically 5% from the measured one (12 crystals, whose mean errors reached 10%), and the static one typically 7% (15, many measured at room temperature, whose mean errors reached 21%)."}, "notes": ["The indices and the reflectance, at normal incidence, hold well below the gap and above the vibrations, and the polarisability is by Clausius and Mossotti's relation. A single permittivity is a mean over directions, and the single index and the reflectance follow from the mean electronic permittivity. The principal indices are listed lowest first, and the birefringence is their spread.", "Tensors have x along a and y in the plane of a and b, and a Born tensor is that of the atom at its site's listed position, with a row for each direction of the field. An element's sites are numbered in the structure's order.", "The listed frequencies are harmonic, at Γ and transverse, with each degenerate set given once, and a negative one is imaginary. Stability away from Γ wasn't calculated.", "The remaining notes are on the crystal's structure and ground state.", "The gap in r²SCAN is typically 20 to 30% too narrow, by our tests.", "r²SCAN can choose the wrong magnetic order, or give one to a crystal that really has none."], "caution": "Some of these results are doubtful; see the notes after them.", "values": {"static_permittivity": null, "electronic_permittivity": 4.09, "ionic_permittivity": null, "refractive_index": 2.02, "principal_refractive_indices": [1.987, 2.032, 2.047], "birefringence": 0.061, "reflectance_below_the_gap": 0.114, "electronic_polarisability_Å3_per_formula_unit": 9.56, "static_permittivity_tensor": null, "electronic_permittivity_tensor": [[4.13, 0, 0], [0, 3.95, 0], [0, 0, 4.19]], "born_charges_e": [{"site": "La", "mean": 4.1, "tensor": [[4.25, 0, 0.22], [0, 3.68, 0], [0.39, 0, 4.37]]}, {"site": "Gd", "mean": 4.03, "tensor": [[4.06, -0.19, 0.18], [-0.13, 3.91, 0.27], [0.1, 0.16, 4.11]]}, {"site": "O1", "mean": -2.73, "tensor": [[-2.35, 0, -0.5], [0, -2.91, 0], [-0.54, 0, -2.94]]}, {"site": "O2", "mean": -2.7, "tensor": [[-2.98, 0.33, 0.33], [0.41, -2.34, 0.21], [0.31, 0.18, -2.77]]}], "infrared_active_frequencies_cm-1": [-14, 57, 75, 106, 116, 128, 142, 148, 149, 184, 188, 194, 206, 219, 242, 287, 291, 316, 321, 372, 390, 402, 415, 468, 476], "permittivity_that_each_adds": null, "other_optical_frequencies_cm-1": [53, 75, 86, 93, 101, 110, 110, 113, 133, 145, 161, 172, 205, 236, 243, 247, 286, 302, 335, 343, 353, 368, 368, 412, 413, 414, 454, 463, 491, 535, 594, 597], "highest_polar_longitudinal_frequency_cm-1": 607}, "structure": {"cell": {"a": 6.151, "b": 8.641, "c": 5.938}, "sites": [["La", "4c", 0.0491, 0.25, 0.484], ["Gd", "4a", 0, 0, 0], ["O", "4c", 0.4336, 0.25, 0.6365], ["O", "8d", 0.1914, 0.5727, 0.6894]], "relaxed_in": "r²SCAN", "starting_structure": "a guess, made by putting other elements into another crystal's structure, and relaxing or resizing it with learned potentials"}, "ground_state": {"method": "r²SCAN", "program": "dft", "energy_above_hull_meV_per_atom": 36, "magnetic_order": "antiferromagnetic", "kind_of_order_is_decided_in_this_method": false}, "notes_on_the_results": {"notes": ["Perturbation theory here doesn't take r²SCAN with spin, so the electronic permittivity is HSE06's, on the same structure. The field's k-mesh was a little too coarse. So HSE06's response is corrected by half of the change that PBEsol shows from that mesh to a converged one, since HSE06's electronic permittivity changed by about that share in our tests. Uncorrected, the mean electronic permittivity is 4.04.", "The static permittivity is too unsure to count as a result. A polar vibration, at 14i cm⁻¹, is too near zero to tell whether the crystal would distort, since for such a vibration a real frequency under 31 cm⁻¹ can't be told from an imaginary one. From the electrons and the real vibrations alone, the static permittivity would be 34.5 along a, 16.6 along b and 37.5 along c, with a mean of 29.5.", "The lowest optical vibration's kinetic energy is 72% O, 14% La and 14% Gd, and the highest one's 100% O.", "By site, the lowest vibration's kinetic energy is 70% O2, 14% La and 14% Gd.", "The structure's symmetry forbids piezoelectricity.", "For comparison, the crystal was relaxed again and calculated wholly in PBEsol. Its volume there is 2.4% smaller. That gives a mean electronic permittivity of 4.88 and no firm static one, with the lowest vibration at 15 cm⁻¹. That relaxation, and any run in PBEsol with phonons or Berry phases, count in this record's times, but not in its values.", "The remaining notes are on the crystal's structure and ground state.", "Another structure of this formula, one built by analogy with a form of GdErO₃, in space group C2, lies 19 meV per atom below the crystal.", "The magnetic order is undecided, since the lowest states are too close to rank with confidence.", "The gap depends on the order: in r²SCAN and on the same k-points, another state, with a net moment of 3.5 μB per formula unit, has a gap that is 0.27 eV narrower."]}, "run_times": {"this_property": ["r²SCAN finite-difference Γ-point phonons with their ground state (20 atoms, 36 k-points, spin-polarised): 10 min on 16 vCPUs (AMD EPYC).", "r²SCAN single point with Berry-phase polarisation, 18 runs (20 atoms, 48 k-points, spin-polarised): 72 s to 2.1 min each on 16 vCPUs (AMD EPYC), summing to 31 min.", "HSE06 single point (20 atoms, 8 k-points, spin-polarised): 35 s on 16 vCPUs (AMD EPYC).", "HSE06 DFPT permittivity and Born charges with their ground state (20 atoms, 8 k-points, spin-polarised): 23 min on 16 vCPUs (AMD EPYC).", "PBEsol single point (20 atoms, 36 k-points, spin-polarised): 13 s on 4 vCPUs (AMD EPYC).", "PBEsol single point, 2 runs (20 atoms, 144 k-points, spin-polarised): 21 s each on 16 vCPUs (AMD EPYC).", "PBEsol single point with band energies, 5 runs (20 atoms, 144 k-points, spin-polarised): from 20 s (bands at 15 k-points) to 41 s (bands at 96 k-points) on 16 vCPUs (AMD EPYC), summing to 2.5 min.", "PBEsol DFPT permittivity and Born charges with their ground state, 2 runs (20 atoms, spin-polarised): 78 s (8 k-points) and 4.2 min (36 k-points, 144-point k-mesh for the field's response in a reduced basis) on 16 vCPUs (AMD EPYC).", "PBEsol relaxation (20 atoms, 36 k-points, spin-polarised, 8 steps): 15 s on 16 vCPUs (AMD EPYC).", "PBEsol DFPT Γ-point phonons, permittivity and Born charges with their ground state (20 atoms, 36 k-points, 144-point k-mesh for the field's response in a reduced basis, spin-polarised): 14 min on 16 vCPUs (AMD EPYC).", "Together these used 23 vCPU-hours."]}}